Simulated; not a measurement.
{"series": "The ions of MMe3(tBu), in the gas", "what_changes": "the central atom, M", "about": "These values are gathered from the members' own records, and the series may have further members that aren't given here. A pair of members is compared in the methods that have both. The methods disagree on it if two put it in opposite orders, each by more than any stated margin, and it's otherwise too close to tell if one is within that margin. Signs are counted likewise. A percentage is null where the mean size is within the margin. Agreement between methods doesn't show that they're right.", "quantities": [{"quantity": "the vertical ionisation energy, in eV", "methods_and_checks": ["Single points in PySCF, in a triple-zeta basis with diffuse functions (quadruple zeta for CCSD(T)), on ωB97X-D3(BJ) structures, with a shared spin–orbit shift and, unless the value is vertical, zero-point energy. A member may never have been made. The check that follows covers only the members that are marked as within it. On 58 measured vertical ionisation energies of main-group molecules (all closed-shell, and mostly halides, hydrides and organics), ωB97M-V is off by a mean of 0.14 eV (1.3%), which passes the limit of 3% that was set beforehand, as do its trends."], "members": [{"member": "SiMe3(tBu)", "ωB97M-V": 9.27, "PBE0-D3(BJ)": 9.03, "r²SCAN-D4": 8.87, "B2GP-PLYP-D3(BJ)": 9.25, "CCSD(T)": 9.41}, {"member": "GeMe3(tBu)", "ωB97M-V": 8.98, "PBE0-D3(BJ)": 8.77, "r²SCAN-D4": 8.62, "B2GP-PLYP-D3(BJ)": 8.97}, {"member": "SnMe3(tBu)", "ωB97M-V": 8.51, "PBE0-D3(BJ)": 8.3, "r²SCAN-D4": 8.15, "B2GP-PLYP-D3(BJ)": 8.47}], "agreement": {"margin": 0.05, "all methods": {"on_each_member's_sign": {"agree": 3, "disagree": 0}, "on_each_pair's_order": {"agree": 3, "disagree": 0}}, "PBE0-D3(BJ) against ωB97M-V": {"on_each_member's_sign": {"agree": 3, "disagree": 0}, "on_each_pair's_order": {"agree": 3, "disagree": 0}, "mean_difference": -0.22, "mean_absolute_difference_as_percent_of_the_mean_size": 2.5, "mean_absolute_difference_in_changes_between_members_as_percent_of_their_mean_size": 3.9}, "r²SCAN-D4 against ωB97M-V": {"on_each_member's_sign": {"agree": 3, "disagree": 0}, "on_each_pair's_order": {"agree": 3, "disagree": 0}, "mean_difference": -0.373, "mean_absolute_difference_as_percent_of_the_mean_size": 4.2, "mean_absolute_difference_in_changes_between_members_as_percent_of_their_mean_size": 5.3}, "B2GP-PLYP-D3(BJ) against ωB97M-V": {"on_each_member's_sign": {"agree": 3, "disagree": 0}, "on_each_pair's_order": {"agree": 3, "disagree": 0}, "mean_difference": -0.0233, "mean_absolute_difference_as_percent_of_the_mean_size": 0.3, "mean_absolute_difference_in_changes_between_members_as_percent_of_their_mean_size": 3.9}}}, {"quantity": "the adiabatic ionisation energy, in eV", "methods_and_checks": ["Single points in PySCF, in a triple-zeta basis with diffuse functions (quadruple zeta for CCSD(T)), on ωB97X-D3(BJ) structures, with a shared spin–orbit shift and, unless the value is vertical, zero-point energy. A member may never have been made. Each ion has the lowest form that any start reached. Other isomers weren't searched for, and may lie lower. The check that follows covers only the members that are marked as within it. On 34 measured adiabatic ionisation energies of main-group molecules (mostly small hydrides, halides and alkyls, and none of Ga, In, Sn or Zn), ωB97M-V is off by a mean of 0.16 eV (1.6%), which passes the limit of 3% that was set beforehand, as do its trends."], "members": [{"member": "SiMe3(tBu)", "ωB97M-V": 8.25, "PBE0-D3(BJ)": 8.06, "r²SCAN-D4": 7.94, "B2GP-PLYP-D3(BJ)": 8.24, "CCSD(T)": 8.41}, {"member": "GeMe3(tBu)", "ωB97M-V": 7.97, "PBE0-D3(BJ)": 7.81, "r²SCAN-D4": 7.7, "B2GP-PLYP-D3(BJ)": 8.0}, {"member": "SnMe3(tBu)", "ωB97M-V": 7.58, "PBE0-D3(BJ)": 7.41, "r²SCAN-D4": 7.3, "B2GP-PLYP-D3(BJ)": 7.58}], "agreement": {"margin": 0.05, "all methods": {"on_each_member's_sign": {"agree": 3, "disagree": 0}, "on_each_pair's_order": {"agree": 3, "disagree": 0}}, "PBE0-D3(BJ) against ωB97M-V": {"on_each_member's_sign": {"agree": 3, "disagree": 0}, "on_each_pair's_order": {"agree": 3, "disagree": 0}, "mean_difference": -0.173, "mean_absolute_difference_as_percent_of_the_mean_size": 2.2, "mean_absolute_difference_in_changes_between_members_as_percent_of_their_mean_size": 4.5}, "r²SCAN-D4 against ωB97M-V": {"on_each_member's_sign": {"agree": 3, "disagree": 0}, "on_each_pair's_order": {"agree": 3, "disagree": 0}, "mean_difference": -0.287, "mean_absolute_difference_as_percent_of_the_mean_size": 3.6, "mean_absolute_difference_in_changes_between_members_as_percent_of_their_mean_size": 6.0}, "B2GP-PLYP-D3(BJ) against ωB97M-V": {"on_each_member's_sign": {"agree": 3, "disagree": 0}, "on_each_pair's_order": {"agree": 3, "disagree": 0}, "mean_difference": 0.00667, "mean_absolute_difference_as_percent_of_the_mean_size": 0.2, "mean_absolute_difference_in_changes_between_members_as_percent_of_their_mean_size": 6.0}}}, {"quantity": "the peak of the total cross section for ionisation by electrons, in Å²", "methods_and_checks": ["The binary-encounter-Bethe (BEB) model, on PySCF's Hartree–Fock orbitals with its threshold moved to DFT's ionisation energy, or on G₀W₀'s levels from ωB97X-D3(BJ). Both have core potentials beyond Ne. On 13 measured peak cross sections of main-group molecules (etchants, CO2 and halides of Si, Ga, Ge and Sn), BEB on Hartree–Fock's levels is off by a mean of 1.54 Å² (20.6%), and it misses the limits that were set beforehand (20% in values, 50% in their differences, and 85% of those with the right sign). On those 13, BEB on G₀W₀'s levels is off by 22.7%, and misses the limits too. On 7 more (alcohols, oxides of nitrogen and C2H2), which are too few to judge, the two are off by 12.5% and 20.6%, or 16.1% and 19.5% with a rough value for SiMe4."], "members": [{"member": "SiMe3(tBu)", "BEB on Hartree–Fock's levels": 22.6, "BEB on G₀W₀'s levels": 25.3}, {"member": "GeMe3(tBu)", "BEB on Hartree–Fock's levels": 22.9, "BEB on G₀W₀'s levels": 25.6}, {"member": "SnMe3(tBu)", "BEB on Hartree–Fock's levels": 23.6, "BEB on G₀W₀'s levels": 26.3}], "agreement": {"BEB on G₀W₀'s levels against BEB on Hartree–Fock's levels": {"on_each_member's_sign": {"agree": 3, "disagree": 0}, "on_each_pair's_order": {"agree": 3, "disagree": 0}, "mean_difference": 2.7, "mean_absolute_difference_as_percent_of_the_mean_size": 11.7, "mean_absolute_difference_in_changes_between_members_as_percent_of_their_mean_size": 0.0}}}, {"quantity": "the mean static electronic polarisability, in Å³", "methods_and_checks": ["ωB97M-V without its VV10 term, in PySCF, with all electrons in x2c-TZVPPall and diffuse functions. The polarisability is the electronic part alone, from the dipole in small static fields. The check that follows covers only the members that are marked as within it. On 16 measured polarisabilities (of hydrides, halides, three metallocenes and OsO4), ωB97M-V is off by a mean of 0.31 Å³ (3.6%), which passes the limit of 6% that was set beforehand, as do its trends."], "members": [{"member": "SiMe3(tBu)", "ωB97M-V": 16.9}, {"member": "GeMe3(tBu)", "ωB97M-V": 17.7}, {"member": "SnMe3(tBu)", "ωB97M-V": 19.3}]}]}